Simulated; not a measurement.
{"property": "core-level binding energies and their shifts (XPS)", "surface": "bare diamond(100), with symmetric dimers (2×1)", "species": "H2O (water), after a reaction on the surface. It is split into OH (bonded to the surface's C) and H (bonded to the surface's C). Within the adsorbate 1 O–H bond opened.", "structure_from": "r²SCAN+rVV10 in our DFT code relaxed it, after a search with a learned potential. That search was for the whole adsorbate and met this product on the way, so other products may lie lower, and the barrier to it wasn't calculated. In that functional it lies at -3.32 eV from the clean slab and the free adsorbate.", "series": ["Core levels of the products of the adsorption of the hydrides of C, N, O and F on bare diamond(100), with symmetric dimers (2×1), changing the element", "Core levels of the products of the adsorption of water and the alcohols, ROH, on bare diamond(100), with symmetric dimers (2×1), changing the group R", "Core levels of the products of the adsorption of OHx on bare diamond(100), with symmetric dimers (2×1), changing the number of H", "Core levels of the products of the adsorption of oxidants on bare diamond(100), with symmetric dimers (2×1), changing the oxidant", "Core levels of the products of the adsorption of H2O on the bare (100) faces of group IV, changing the crystal"], "slab": "The slab was cut from the bulk crystal, with 8 atomic layers and a back of H-ended dimers. The lowest 3 layers and their H are held. Here its cell has 128 C, 18 H and O in all, on 1.01 nm², which makes 0.99 of the added species per nm².", "definition": "A binding energy is the energy that takes one electron out of that atom's core shell, with the other electrons relaxed and the nuclei held, as in the main line of an X-ray photoelectron spectrum (XPS). It counts from the clean face's vacuum level, with the substrate's own lines held where they are on the clean face, as spectra are aligned in practice. A measured spectrum counts from the sample's Fermi level, and so lies several eV lower, so it's the distances between the lines here, the substrate's included, that compare with one. A shift is this line less the other, so that a positive one is a higher binding energy. Its initial-state part is the change in the depth of the shell's Kohn–Sham level without a hole, and its final-state part is the rest, which is negative where the hole is better screened. Satellites, multiplets and vibrations are left out.", "method": "Plane-wave PAW DFT in VASP 6.6.1, in r²SCAN, HSE06 and PBEsol, all on that one structure, with a cutoff of 450 eV, real-space projectors, Gaussian smearing of 0.05 eV, a shifted 2×2 mesh, and the Coulomb kernel cut off across the vacuum. The PAW files are C, H and O. Each energy is the difference of two self-consistent total energies, with and without the hole (ΔSCF). The hole is spherical and has no spin, and the rest of the core is frozen. The runs have no spin. The electron leaves the slab. Our own classical correction turns the thin slab, with a hole in every cell, into a thick solid with one hole. It treats the hole as a charge in a layered dielectric (after Komsa and Pasquarello, Phys. Rev. Lett. 110, 095505, 2013), whose permittivity is the slab's own answer to a field in r²SCAN. With a hole the bands' fillings are held, with few or no empty bands, so VASP's warnings of too few bands and of their order are expected. The energy is minimised until a step gains under 3 meV, or for at most 16 steps (twice, if those still gain over 30), in PBEsol from the ground state's orbitals, and then in each other functional from the last one's. That aims at the state which grows out of the ground state, though where the hole pulls an empty level down, electrons can drift into it. HSE06 took one point of that mesh, plus r²SCAN's change from there to the whole mesh. Charges are Bader's, from critic2, and count the hole's own. They're only a rough guide to a shift, since a hole makes its atom's basin swell, and the border between two atoms of one element moves easily. So a species' gain of Bader electrons overstates what the hole draws from the slab, most of all where its atom is bonded to the surface. A bond here is a distance within about 0.4 Å of the sum of two covalent radii.", "scale": "The calculation gives only differences, so each functional is made to match one measured line of each element, which no shift depends on: O 1s at 539.9 eV in H2O gas (as given by Ozaki et al., 2016); C 1s at 290.84 eV in CH4 gas (as given by Wang and Chong, 2025).", "known_errors": "Our lab check was on bare and ended faces of Si, Ge, diamond and SiC, small organic molecules on Si and Ge, and bare III–V faces. r²SCAN missed 31 measured shifts between two lines of one element in one sample by 0.12 eV on average, or 25% of their mean size (HSE06 by 0.12 eV and PBEsol by 0.14 eV), and by 0.6 at most, and had the right sign in 24 of the 25 of 0.2 eV or more. It missed 6 distances between lines of unlike elements by 0.17 eV on average, or 0.06% (HSE06 by 0.16 eV and PBEsol by 0.24 eV), and by 0.3 at most. In a change of those from one species or surface to another it missed by 0.23 eV, or 25% of the changes' mean size. That met our own marks. On the molecules by which we chose the PAW files, r²SCAN's shifts differed on average from those of all-electron PySCF, whose whole core relaxes, by 0.03 eV for O (2%; 8 molecules; 0.05 eV in the final-state part alone) and 0.05 eV for C (1%; 10 molecules; 0.03 eV in the final-state part alone). In tests on a few insulators and semiconductors, a line moved by 0.03 eV on average and 0.16 at most with the holes twice as far apart, at the same coverage (21 holes, in PBEsol); by 0.03 eV on average and 0.10 at most with a thicker slab (9 holes, in PBEsol); by 0.01 eV on average and 0.08 at most with a finer k-mesh (15 holes, in PBEsol); by 0.03 eV on average and 0.13 at most with a cutoff of 600 eV and exact projectors (9 holes, in r²SCAN). No shift of a surface species from a free molecule was checked against measurements, and such a one also has the error of the face's vacuum level. The lines are for this coverage, and include the field of the species in the other cells. In three PBEsol tests outside metals, a quarter of the coverage moved a line by 0.14 to 0.37 eV, or 14 to 27% of the species' change to the vacuum level. A line also depends on its structure: bonds 0.02 Å shorter moved one molecule's Hf 4f by 0.22 eV.", "substrate": {"about": "Its own lines are of a hole on one atom near the clean slab's middle, which is only 3 Å under its outermost atoms, moved by their initial-state shifts to the mean of that element's atoms there.", "binding_energy_eV": {"C 1s": {"r²SCAN": 290.95, "HSE06": 291.0, "PBEsol": 291.06}}, "standard_deviation_of_those_atoms'_levels_in_r²SCAN_eV": {"C": 0.3}, "electronic_permittivity_in_the_slab's_middle_in_r²SCAN": 6.2, "change_of_the_vacuum_level_from_the_clean_face's_in_r²SCAN_eV": -0.1}, "lines": [{"line": "O 1s", "atom": "O1", "which_is": "O in OH, bonded to H, and to C of the surface", "atoms_like_it_with_itself": 1, "bond_lengths_ang": {"H": [0.97], "surface C": [1.4]}, "height_over_the_clean_face's_outermost_heavy_atom_ang": 1.4, "binding_energy_eV": {"r²SCAN": 538.13, "HSE06": 538.11, "PBEsol": 538.12}, "shifts": [{"from": "free H2O's O bonded to 2 H", "eV": {"r²SCAN": -1.77, "HSE06": -1.79, "PBEsol": -1.78}, "initial-state_part_in_r²SCAN_eV": 1.16, "final-state_part_in_r²SCAN_eV": -2.93}], "in_r²SCAN": {"bader_charge_without_and_with_the_hole_e": [-1.2, -0.76], "species'_gain_of_bader_electrons_with_the_hole": 0.34, "correction_for_the_hole's_images_already_included_eV": 2.63}}, {"line": "C 1s", "atom": "C2", "which_is": "surface C bonded to 3 C, and to O of the species", "atoms_like_it_with_itself": 1, "bond_lengths_ang": {"C": [1.54, 1.54, 1.61], "species O": [1.4]}, "height_over_the_clean_face's_outermost_heavy_atom_ang": 0.1, "binding_energy_eV": {"r²SCAN": 291.95, "HSE06": 292.05, "PBEsol": 292.02}, "shifts": [{"from": "the substrate's own line", "eV": {"r²SCAN": 1.0, "HSE06": 1.05, "PBEsol": 0.96}, "initial-state_part_in_r²SCAN_eV": 0.78, "final-state_part_in_r²SCAN_eV": 0.22}], "in_r²SCAN": {"bader_charge_without_and_with_the_hole_e": [0.61, -0.4], "correction_for_the_hole's_images_already_included_eV": 2.44}}, {"line": "C 1s", "atom": "C3", "which_is": "surface C bonded to H and 3 C", "atoms_like_it_with_itself": 1, "bond_lengths_ang": {"H": [1.09], "C": [1.53, 1.53, 1.61]}, "height_over_the_clean_face's_outermost_heavy_atom_ang": 0.1, "binding_energy_eV": {"r²SCAN": 290.46, "HSE06": 290.53, "PBEsol": 290.54}, "shifts": [{"from": "the substrate's own line", "eV": {"r²SCAN": -0.49, "HSE06": -0.47, "PBEsol": -0.52}, "initial-state_part_in_r²SCAN_eV": -0.75, "final-state_part_in_r²SCAN_eV": 0.26}], "in_r²SCAN": {"bader_charge_without_and_with_the_hole_e": [0.01, -0.99], "correction_for_the_hole's_images_already_included_eV": 2.44}}], "agreement_of_the_functionals": {"shifts_whose_sign_they_agree_on": 3, "shifts_whose_sign_they_disagree_on": 0, "their_mean_span": "0.05 eV, or 5% of the shifts' mean size"}, "clean_face's_top_atoms'_binding_energies_in_r²SCAN_eV": ["C bonded to 3 C, 0.0 Å deep: 289.79", "C bonded to 4 C, 0.7 Å deep: 290.90", "C bonded to 4 C, 1.7 Å deep: 290.50", "C bonded to 4 C, 1.5 Å deep: 291.21"], "structure": {"about": "In Å, with z along the outward normal. The atoms with lines are numbered, and the rest of the species and the slab's nearest atoms follow.", "cell_ang": [[10.062, 0.0, 0.0], [0.0, 10.062, 0.0], [0.0, 0.0, 19.0]], "atoms": ["O1 0.00 0.00 0.00", "C2 0.00 0.50 -1.31", "C3 0.00 2.11 -1.30", "H 0.00 -0.97 -0.02", "H 0.00 2.49 -0.28", "C -1.24 2.47 -2.11", "C 1.24 2.47 -2.11", "C -1.24 0.14 -2.14", "C 1.24 0.14 -2.14", "C -1.23 1.33 -3.16", "C 1.23 1.33 -3.16", "C 0.00 -3.03 -1.43", "C 2.51 1.99 -1.45", "C 2.50 0.61 -1.46", "C -2.51 1.99 -1.45", "C -2.51 0.61 -1.46", "C -1.26 3.81 -2.92", "C -1.26 -1.22 -2.93", "C 1.26 3.81 -2.92", "C 1.26 -1.22 -2.93", "C 0.00 1.33 -4.02", "C -1.26 -2.56 -2.11", "C 1.26 -2.56 -2.11", "C 0.00 -1.22 -3.87", "C 0.00 3.81 -3.86", "C -1.26 5.17 -2.13", "C 1.26 5.17 -2.13", "C 0.00 0.02 -4.78"]}, "run_times": ["the ground state of a slab in VASP, in PBEsol and then r²SCAN, with its answer to a field (147 atoms): 477 s on 16 vCPUs (Intel Xeon).", "the ground state of a slab in VASP, in PBEsol and then r²SCAN and then HSE06 (147 atoms): 852 s on 16 vCPUs (AMD EPYC).", "a core hole of a slab in VASP, in PBEsol and then r²SCAN, 3 runs (147 atoms): 257 to 375 s each on 16 vCPUs (AMD EPYC, Intel Xeon).", "a core hole of a slab in VASP, in PBEsol and then r²SCAN and then HSE06, 3 runs (147 atoms): 521 to 697 s each on 16 vCPUs (AMD EPYC)."]}